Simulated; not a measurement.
{"formula": "EuRhF6", "space_group": "Fm-3m", "property": "electric field gradients and quadrupole couplings", "method": {"name": "r²SCAN", "program": "dft", "known_error": "In our tests on 74 crystals, none a known magnet or with a U, 83 quadrupole couplings lay typically 10% from the measured ones, but small ones can be far off, and in four salts with nearly degenerate d orbitals Fe's Mössbauer splittings were mostly 1.6 to 3 times too large."}, "notes": ["The gradients are for atoms at rest. Vzz is the tensor's principal value of largest size.", "Spin–orbit coupling is left out, which can move the gradients at and beside Eu. In our tests it moved some heavy elements' by next to nothing, and Bi's in Bi₂Se₃ by over half.", "The gradients are those of the magnetic state, whose order, uneven filling of the orbitals or slight distortion can give a site a gradient or an asymmetry that the structure's symmetry forbids. Where it makes a site's atoms differ, the largest is given.", "The remaining notes are on the crystal's structure and ground state.", "r²SCAN puts Eu's filled 4f levels too high, which narrows the gap of a compound of divalent Eu or closes it, and its volume can be 5% too small. It also binds trivalent Eu too weakly, by about 0.6 eV for each Eu atom beyond its usual error, in our test against measurement.", "Beside the open 4f shell of trivalent Ce, Eu or Yb, the gap in r²SCAN usually opens at the 4f levels, and was 4 to 8 times too narrow in our tests on five oxides.", "r²SCAN can choose the wrong magnetic order, or give one to a crystal that really has none."], "caution": "The crystal's structure or ground state is in some doubt; see the notes after the results.", "values": {"sites": {"Eu": {"Vzz_1e21_V_per_m2": null}, "Rh": {"Vzz_1e21_V_per_m2": 1.9, "asymmetry": 0.0}, "F": {"Vzz_1e21_V_per_m2": 15.6, "asymmetry": 0.04, "Vzz_axis": "along ⟨100⟩ (towards a neighbouring Rh)"}}}, "structure": {"cell": {"a": 8.407}, "sites": [["Eu", "4a", 0, 0, 0], ["Rh", "4b", 0.5, 0.5, 0.5], ["F", "24e", 0.2669, 0, 0]], "relaxed_in": "r²SCAN", "starting_structure": "a calculated one from the Alexandria database"}, "ground_state": {"method": "r²SCAN", "program": "dft", "energy_above_hull_meV_per_atom": 77, "magnetic_order": "ferromagnetic"}, "notes_on_the_results": {"notes": ["In 10²¹ V/m², Vzz comes out as −1.61 (asymmetry 0.00) at Eu. That isn't given as a value, since the f shell isn't half full, and this calculation can't be relied on for which of its orbitals are filled.", "Among the atoms of F, Vzz lies along 3 different directions.", "By Löwdin's projections, F's p orbital along the axis of Vzz holds 1.71 electrons, and the two across it 1.93 each on average. These counts move charge from anions to cations, so they compare only between sites with like neighbours, and to about 0.03 electron. In our tests such counts followed large changes of a gradient, but not always those of about 10%.", "The remaining notes are on the crystal's structure and ground state.", "Another structure of this formula, one built by analogy with a form of CaRhF₆, in space group R-3, lies 19 meV per atom below the crystal.", "Its Eu has a moment of about 6 μB, which marks it as trivalent, or nearly so. The real trivalent ion has no moment in its ground state, since its orbital moment, which is left out here, cancels its spin. r²SCAN also puts its one empty majority-spin 4f level at or just above the Fermi level, which closes any real gap or makes it far too narrow.", "A distortion to a lower symmetry strains the crystal by up to 0.5%, which is averaged out in the structure that is given."]}, "run_times": {"this_property": ["r²SCAN single point with electric field gradients (8 atoms, 7×7×7 k-mesh, spin-polarised): 48 s on 4 vCPUs (Intel Xeon).", "r²SCAN single point (8 atoms, 7×7×7 k-mesh, spin-polarised): 29 s on 4 vCPUs (Intel Xeon).", "Together these used 5.1 vCPU-minutes."]}}